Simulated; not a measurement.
{"formula": "BaUO4", "space_group": "Pbcm", "property": "surface energy and band edges", "of": {"face": "(0 1 0)", "termination": "half a plane of O, with Ba at 0.44 Å beneath it as cut"}, "method": {"name": "r²SCAN on a slab, with HSE06 for the band edges that are marked so", "program": "dft", "known_error": "In our tests on ten faces, ionisation energies were on average 0.4 eV off in HSE06 and 0.8 in r²SCAN, and up to 1.1 and 1.7 too low (MgO), and seven faces' affinities 0.3 and 0.4 eV off on average, and up to 0.9 and 1.2; the surface energy is untested."}, "notes": ["The cut leaves half of one plane on each side, and a face that ends in a whole plane can have very different values.", "The cut breaks 12.6 Ba–O (2.72 to 2.85 Å) and 4.2 U–O (2.21 Å) bonds per nm², besides 4.2 Ba–O (3.40 Å) contacts, for the two new faces together.", "The slab is bare and stoichiometric. A learned potential (PET-OMat) chose its cut and starting positions, from which r²SCAN relaxed it, with its middle held. A reconstruction may have been missed.", "The remaining notes are on the crystal's structure and ground state.", "Where empty 5f levels set the gap, that in r²SCAN can be far narrower than a hybrid functional's, and we haven't tested it against measurement.", "With spin–orbit coupling a gap in r²SCAN is usually too narrow, so it needn't be nearer the real one than the gap without."], "caution": "Some of these results are doubtful; see the notes after them.", "values": {"surface_energy_J_per_m2": 0.95, "ionisation_energy_eV": 4.99, "electron_affinity_eV": 2.61, "ionisation_energy_hse06_eV": 5.79, "electron_affinity_hse06_eV": 1.75, "gap_at_face_eV": 2.37, "tensile_surface_stress_averaged_over_directions_N_per_m": 0.1, "outer_atoms_move_out_from_slab_middle_A": {"O": -0.37}}, "structure": {"cell": {"a": 5.795, "b": 8.146, "c": 8.249}, "sites": [["Ba", "4d", 0.4798, 0.1963, 0.25], ["U", "4a", 0, 0, 0], ["O", "4c", 0.1497, 0.25, 0], ["O", "4d", 0.1205, 0.527, 0.25], ["O", "8e", 0.2944, 0.5756, 0.5697]], "relaxed_in": "r²SCAN", "starting_structure": "a calculated one from the Materials Project", "slab": {"atoms": 72, "thickness_A": 24.4, "surface_cell": {"a": 5.79, "b": 8.25, "gamma": 90.0}}}, "ground_state": {"method": "r²SCAN", "program": "dft", "energy_above_hull_meV_per_atom": 0, "magnetic_order": "none"}, "notes_on_the_results": {"notes": ["Relaxing moves O atoms by up to 1.2 Å, so the values are of a face that has rearranged, and may no longer end as it was cut.", "The band edges in HSE06 rest on its gap for the crystal, of 4.04 eV. Spin–orbit coupling, which is left out, may narrow this gap, as it does those of UO₃'s forms by 0.4 to 1.0 eV (Wei et al., 2025). Without it, HSE06's gaps for four of those are 0.3 to 1.3 eV wider than the measured ones.", "The values leave out spin–orbit coupling, which takes the crystal's gap from 2.37 to 1.87 eV, and can move both band edges.", "Another cut of this face gives 0.86 J/m², as the mean of its two sides."]}, "run_times": {"this_property": ["The learned potential PET-OMat, first guess at the structure, which DFT may not use (24 atoms): 8 s on 4 vCPUs (Intel Xeon).", "The learned potential PET-OMat, screening and relaxations of candidate slabs, 3 runs (at most 128 atoms): from 2.1 min (1 face) to 11 min (13 faces) on 16 vCPUs, summing to 15 min.", "r²SCAN relaxation in a fixed cell, 10 runs (cell with vacuum): from 31 s (48 atoms, 6 k-points, 6 steps) to 2.9 min (144 atoms, 4 k-points, 8 steps) on 16 vCPUs (AMD EPYC), summing to 10 min.", "r²SCAN single point, 16 runs (cell with vacuum): from 19 s (48 atoms, 6 k-points) to 2.4 min (144 atoms, 6 k-points) on 16 vCPUs (AMD EPYC), summing to 13 min.", "r²SCAN single point, 4 runs: from 20 s (24 atoms, 36 k-points) to 51 s (48 atoms, 6 k-points, cell with vacuum) on 4 vCPUs (AMD EPYC), summing to 1.9 min.", "r²SCAN single point with band energies, 5 runs (cell with vacuum): from 93 s (72 atoms, 12 k-points, bands at 22 k-points) to 5.1 min (144 atoms, 6 k-points, bands at 14 k-points) on 16 vCPUs (AMD EPYC), summing to 13 min.", "r²SCAN single point with band energies, 2 runs (24 atoms, bands at 1 k-point): 17 s (24 k-points) and 19 s (36 k-points) on 4 vCPUs (AMD EPYC).", "HSE06 single point with band energies (24 atoms, 36 k-points, bands at 1 k-point): 2.9 min on 16 vCPUs (AMD EPYC).", "HSE06 single point (96 atoms, 2 k-points, cell with vacuum): 69 min on 32 vCPUs (AMD EPYC).", "HSE06 single point, 4 runs (48 atoms, 6 k-points, cell with vacuum): 15 to 22 min each on 16 vCPUs (AMD EPYC), summing to 70 min.", "Together these used 70 vCPU-hours.", "These runs were for 5 cuts of its faces together."]}}